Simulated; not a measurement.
{"formula": "LaPdIn", "space_group": "P-62m", "property": "electron–phonon coupling and superconductivity", "method": {"name": "An attempt at harmonic phonons and their coupling to the electrons by linear response in r²SCAN, without spin–orbit coupling, and then at the isotropic Eliashberg equations, with an assumed μ* of 0.13, the conventional value (arXiv:cond-mat/9604124), which we take at the phonons' root mean square energy", "program": "dft"}, "notes": ["The DFT code relaxed the crystal again in r²SCAN, where its volume is the same. Linear response gave its harmonic phonons and their coupling to the electrons, on a mesh that stands for a supercell 12 Å wide. The electrons' smearing of 0.4 eV, with which the phonons were calculated, can hide a weak charge-density wave. For the sums over the Fermi surface, the phonons and their coupling were interpolated onto a much denser mesh."], "caution": "Some of these results are doubtful; see the notes after them.", "values": {"electron_phonon_coupling_lambda": null, "superconducting_temperature_K": null}, "structure": {"cell": {"a": 7.789, "c": 4.147}, "sites": [["La", "3f", 0.4146, 0, 0], ["Pd", "1a", 0, 0, 0], ["Pd", "2d", "1/3", "2/3", 0.5], ["In", "3g", 0.7552, 0, 0.5]], "relaxed_in": "r²SCAN", "starting_structure": "a calculated one from the Open Quantum Materials Database"}, "ground_state": {"method": "r²SCAN", "program": "dft", "energy_above_hull_meV_per_atom": 0, "magnetic_order": "none"}, "notes_on_the_results": {"notes": ["No value is given. Its Fermi surface has features that are too fine for the mesh. There were 2 runs, in which the phonons' mesh, the k-points and the Fermi surface's mesh stood for supercells of the following widths. At 12, 37 and 100 Å, the Fermi surface wasn't well resolved, and λ was 1.18. At 12, 37 and 149 Å, the Fermi surface wasn't well resolved, and λ was 1.17. No larger mesh was tried, by our limits on a calculation's memory and time.", "The run's numbers follow all the same. They may be far off.", "Coupling: λ = 1.17, with 1.22 states per eV per atom at r²SCAN's Fermi level. The density of states is averaged over much less than 0.1 eV, and a mean over that range differs from it. The phonons that couple have a logarithmic mean of 9.4 meV and a root mean square of 10.8 meV, so λ⟨ω²⟩ = 138 meV². That product goes inversely as the mass of the atoms that move, so it weighs light atoms most, and compares the strength of scattering only between crystals of like masses. The highest phonon is 21.0 meV.", "Phonons under 10.0 meV give half of λ. By wavevector, the 34% of the zone that couples most strongly gives half. The three lowest of the 27 branches give 23%. By the atoms that move, La gives 0.41, Pd gives 0.40 and In gives 0.37.", "Transition: the isotropic Eliashberg equations give 8.5 K with an assumed repulsion of μ* = 0.13 at the phonons' root mean square energy, 9.9 K with 0.10 and 7.2 K with 0.16. McMillan's formula gives 8.3 K, and Allen and Dynes's 8.9 K.", "The anisotropic equations, which let the gap vary over the Fermi surface as it can in a clean crystal, and follow the density of states away from the Fermi level, give 9.1 K. At a quarter of that temperature, the middle 90% of the states at the Fermi level have gaps of 1.31 to 1.77 meV, a spread of 29% of their mean.", "The coupling makes the electrons 1 + λ = 2.17 times as heavy, and with that their heat capacity over the temperature is γ = 18.80 mJ/(mol K²) per formula unit. The bands alone give a plasma energy of E = 3.3 eV and a Fermi speed of v = 0.29 × 10⁶ m/s, in the mean over directions. Without defects, the London penetration depth is then ħc√(1 + λ)/E = 88 nm. Mitrović's fit gives a superconducting gap of Δ = 1.48 meV for the isotropic transition, and so a coherence length of ħv/(πΔ(1 + λ)) = 18.8 nm.", "With an eighth of the points on the mesh for the Fermi surface, λ comes out within 1%, and the transition within 0.1 K. The density of states on the mesh for the Fermi surface is 12% above the converged one, so λ is probably about as much too high. The figure that is given for the states at the Fermi level is the converged one, and not the mesh's. These numbers are from the run at 12, 37 and 149 Å. At q = (0, 0, 0.5) and q = (0.5, 0, 0.5) in the reciprocal axes of the cell that is given, where a distortion would double the primitive cell, the phonons are merely interpolated, so an instability there could be missed.", "The Fermi level lies on a narrow peak, where the density of states is 76% above its mean over about 0.2 eV either way. The smeared phonons don't feel that peak, and scattering would wash it out, so λ may be too high. Spin fluctuations are left out, and if they are strong here they would lower the transition, or remove it."], "on_the_method": {"known_error": "In our tests on 39 superconductors it gave 0.3 to 5.5 times the measured transition temperature, and typically 1.3 times, on 20 its λ was typically 1.5 times the value inferred from experiment, and a few metals that hardly superconduct, or don't, got transitions of up to 12 K. Those runs had passed the checks that this one failed."}}, "run_times": {"this_property": ["r²SCAN single point, 2 runs (9 atoms): 10 s (54 k-points) and 27 s (588 k-points) on 4 vCPUs (AMD EPYC).", "r²SCAN relaxation (9 atoms, 225 k-points, 5 steps): 35 s on 4 vCPUs (AMD EPYC).", "r²SCAN relaxation (9 atoms, 588 k-points, 5 steps): 18 s on 16 vCPUs (AMD EPYC).", "r²SCAN DFPT electron–phonon coupling with its ground state, Boltzmann resistivity and Eliashberg equations, 2 runs (9 atoms, 324 k-points, 12-point q-mesh): 7.7 min (6,144-point fine k- and q-mesh) and 9.6 min (20,736-point fine k- and q-mesh) on 60 vCPUs (AMD EPYC).", "Together these used 17 vCPU-hours."]}}